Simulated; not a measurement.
{"property": "XPS core-level shifts at a defect", "host": "β-Ga₂O₃", "formula": "Ga2O3", "space_group": "C2/m", "defect": "P on a site of O", "symbol": "P_O(-1)", "charge": -1, "series": ["Core-level shifts of P in β-Ga₂O₃", "Core-level shifts of the host's atoms around a guest on a site of O in β-Ga₂O₃"], "method": "Every value is calculated by DFT, and not measured, in the plane-wave PAW program VASP 6.6.1. The cell has 170 sites, on a lattice from r²SCAN in our DFT code, with one mean-value k-point, a cutoff of 410 eV, a finer grid for the density than usual and the PAW files Ga_d_GW, O and P_GW. The start is the lowest state of this charge in an earlier search of many sites, shapes and spins, in r²SCAN and HSE06. Its relaxation is in the meta-GGA r²SCAN, as a closed shell. That state's bonds, charges and core levels are used to choose at most three atoms, within 5.5 Å of the defect. On that structure, r²SCAN, the screened hybrid HSE06 and the GGA PBEsol give each one's binding energy as the difference of two total energies (ΔSCF), without and with a whole core hole. Its electron leaves the cell, the valence electrons relax, and the atoms and the other core electrons are held. The hole has no spin, and there is no spin–orbit coupling. Such an energy holds a constant of the PAW file, so only its shift is given, from a reference in the same supercell. Our own code aligns each cell with the perfect one by its far atoms' core levels, and takes out the potential of a charged defect's images, as Kumagai and Oba's point charges (Phys. Rev. B 89, 195205) in the crystal's calculated static permittivity. Bader charges are from critic2, with the smooth valence density summed in the whole density's basins, so they can differ from all-electron ones. The warm-ups start from neutral atoms' density, which in a charged cell draws a harmless warning from VASP's mixer (BRMIX).", "definitions": "A positive shift is to a higher binding energy. It's that between two peaks of one sample, with one Fermi level, in the limit of few defects. A defect that moves the Fermi level also moves all the peaks together, which isn't counted. A charged defect's own potential is counted, with no screening by free carriers or by a nearby defect of the other sign. The initial-state part is from the Kohn–Sham core level in the ground state, and the screening part is the rest, which is negative where the electrons screen the hole better than at the reference. The final state is the one that an SCF with a closed shell reached, and there are no satellites, widths or intensities. Few atoms lie beside a dilute defect, so a shift doesn't show that its peak could be seen. A small v is a vacancy.", "lab_check": "This method missed its lab check, whose mark was a mean miss of 25%. On 36 shifts of a host's atom with one or two known bonds changed, r²SCAN's mean miss was 0.63 eV, or 56% of the measured shifts' mean size (59% in HSE06 and 52% in PBEsol). Of the 34 that were measured at 0.3 eV or more, it gave 33 the right sign and 1 almost no shift, but it gave the smaller shift of Si–H in silicon the wrong sign. All are lines of O, C, Si, Ge or As, so no metal's line was checked, and none was measured at a lone defect in a bulk crystal. They are of the same bond at a surface, at an interface or in a film, where its strain, screening and charge differ. Our shift was too large in 13 of the 14 where our defect was charged (mostly O–H), and too small in 15 of the 22 where it was neutral. On 6 shifts between two forms of a guest, mostly in heavily doped or implanted samples, r²SCAN's mean miss was 2.55 eV (89%), with every sign right. Most of that miss is from two shifts in SiO₂ between forms of opposite charge, which it made about 2.5 times too large.", "known_error": "In our tests in r²SCAN, a cell about twice as large moved 35 shifts at 16 charged defects by a mean 0.02 eV (1.5% of their mean size) and at most 0.08, and 12 shifts at 6 neutral ones by a mean 0.04 eV (6%) and at most 0.15, at a deep defect in silicon. A cutoff of 600 eV with harder PAW files for the light elements moved 20 shifts by a mean 0.01 eV (0.7%). Like atoms' core levels in the perfect cells differ by up to 0.04 eV, and mostly by under 0.01, so a shift of under 0.1 eV means little. Searching 47 defects again, with three times the random moves, found a state that was over 0.1 eV lower at 5 of their 154 stable charges (3%), all in oxides.", "notes": ["In our tests on a few gas molecules, the frozen core of this PAW file for P made P 2p shifts about 8% larger than all-electron ΔSCF's in PySCF."], "lines": [{"line": "P 2p", "atom": "P1", "which": "the defect's own P", "neighbours_in_r²SCAN": "5 Ga at 2.19 to 2.72 Å and 4 O at 2.82 Å", "Bader_charge_in_r²SCAN_e": -0.98, "against": "the line of P_Ga(+2) in the same crystal", "shift_eV": {"r²SCAN": -7.98, "HSE06": -8.07, "PBEsol": -7.25}, "agreement_between_methods": "The three methods agree on the sign. They span 0.82 eV, or 11% of their mean size.", "parts_in_r²SCAN_eV": {"initial_state": -6.72, "screening": -1.26}, "alignment_and_images_included_in_r²SCAN_eV": -0.81, "reference_sites_in_r²SCAN": [{"neighbours": "4 O at 1.55 to 1.57 Å", "Bader_charge_e": 3.76}]}, {"line": "Ga 2p", "atom": "Ga2", "which": "the Ga whose bonds the defect changes most, or one of several such, which is on or near a site of its own, 2.2 Å from the nearest part of the defect", "neighbours_in_r²SCAN": "3 O at 1.85 to 1.88 Å and 1 P at 2.19 Å", "Bader_charge_in_r²SCAN_e": 1.59, "against": "the line of Ga on the same kind of site in the perfect crystal", "shift_eV": {"r²SCAN": -0.75, "HSE06": -0.78, "PBEsol": -0.7}, "shift_from_the_mean_line_of_all_its_sites_eV": {"r²SCAN": -0.7, "HSE06": -0.74, "PBEsol": -0.63}, "agreement_between_methods": "The three methods agree on the sign. They span 0.08 eV, or 11% of their mean size.", "parts_in_r²SCAN_eV": {"initial_state": -0.31, "screening": -0.44}, "alignment_and_images_included_in_r²SCAN_eV": -0.22, "reference_sites_in_r²SCAN": [{"is_this_atom's": true, "share": 0.5, "neighbours": "4 O at 1.84 to 1.87 Å", "Bader_charge_e": 1.91, "shift_from_the_mean_eV": 0.04}, {"share": 0.5, "neighbours": "6 O at 1.94 to 2.08 Å", "Bader_charge_e": 2.0, "shift_from_the_mean_eV": -0.04}]}, {"line": "O 1s", "atom": "O10", "which": "of the O at and around the defect, the one with the largest initial-state shift, which is on or near a site of its own, 2.8 Å from the nearest part of the defect", "neighbours_in_r²SCAN": "4 Ga at 1.89 to 2.13 Å", "Bader_charge_in_r²SCAN_e": -1.31, "against": "the line of O on the same kind of site in the perfect crystal", "shift_eV": {"r²SCAN": -0.89, "HSE06": -0.9, "PBEsol": -0.84}, "shift_from_the_mean_line_of_all_its_sites_eV": {"r²SCAN": -0.79, "HSE06": -0.8, "PBEsol": -0.73}, "agreement_between_methods": "The three methods agree on the sign. They span 0.06 eV, or 7% of their mean size.", "parts_in_r²SCAN_eV": {"initial_state": -0.77, "screening": -0.12}, "alignment_and_images_included_in_r²SCAN_eV": -0.21, "reference_sites_in_r²SCAN": [{"is_this_atom's": true, "share": 0.33, "neighbours": "4 Ga at 1.87 to 2.08 Å", "Bader_charge_e": -1.31, "shift_from_the_mean_eV": 0.1}, {"share": 0.33, "neighbours": "3 Ga at 1.84 to 1.94 Å", "Bader_charge_e": -1.3, "shift_from_the_mean_eV": 0.12}, {"share": 0.33, "neighbours": "3 Ga at 1.84 to 1.94 Å", "Bader_charge_e": -1.3, "shift_from_the_mean_eV": -0.22}]}], "structure_in_r²SCAN": {"shape": "One P lies 0.57 Å from a 3-fold site of O, with 5 Ga at 2.19 to 2.72 Å and 4 O at 2.82 Å. The site of O that holds P is of kind 3 of 3, which has 3 Ga at 1.84 to 1.94 Å in the perfect crystal.", "largest_force_eV_per_Å": 0.02, "triplet_above_the_closed_shell_at_this_structure_and_k_point_eV": 2.55, "nearest_and_most_shifted_atoms": {"columns": "atom, x, y and z (Å from the defect's middle), Bader charge (e), and initial-state shift (eV; Ga 2p, O 1s and P 2p) from its own site in the perfect crystal, or for one of the defect's own atoms from its reference", "rows": ["P1 0.000 0.000 0.000 -0.98 -6.72", "Ga2 1.061 -0.008 1.911 +1.59 -0.31", "Ga3 0.931 -1.608 -1.282 +1.74 -0.36", "Ga4 0.935 1.602 -1.294 +1.75 -0.37", "Ga5 -2.201 1.461 -0.594 +1.88 -0.45", "Ga6 -2.207 -1.474 -0.589 +1.88 -0.44", "O7 -1.988 1.557 1.249 -1.30 -0.58", "O8 -1.045 -1.612 -2.066 -1.31 -0.76", "O9 -1.982 -1.572 1.252 -1.30 -0.57", "O10 -1.043 1.606 -2.076 -1.31 -0.77", "O11 1.081 -0.001 -2.733 -1.31 -0.65", "O12 0.561 3.131 -0.073 -1.30 -0.43", "O13 -0.335 -0.012 3.166 -1.31 -0.38", "O14 0.563 -3.137 -0.056 -1.30 -0.41", "Ga15 -2.212 -0.009 2.375 +1.99 -0.24", "O16 2.053 1.543 2.088 -1.30 -0.28", "O17 -3.294 -0.006 -0.905 -1.31 -0.55"]}, "references": {"P_Ga(+2)": "One P lies on a 4-fold site of Ga, with 4 O at 1.55 to 1.57 Å. The site of Ga that holds P is of kind 1 of 2, which has 4 O at 1.84 to 1.87 Å in the perfect crystal."}, "primitive_cell_Å": ["0.0000 3.0398 0.0000", "-1.3888 0.0000 5.6410", "6.1283 -1.5199 0.0022"], "supercell_matrix": [[-2, -2, -1], [-4, 1, 0], [1, -1, -2]], "nearest_image_Å": 12.6}, "run_times": ["r²SCAN relaxation in VASP, with core levels and a triplet's single point, 2 runs (170 atoms): 2,598 to 2,835 s each on 16 vCPUs (AMD EPYC).", "r²SCAN relaxation of the perfect cell in VASP, with core levels (170 atoms): 1,010 s on 16 vCPUs (AMD EPYC).", "r²SCAN single point in VASP, and its Bader charges in critic2, 3 runs (170 atoms): 614 to 844 s each on 16 vCPUs (AMD EPYC, Intel Xeon).", "r²SCAN single points without a core hole and with each, in VASP, from a semilocal warm-up, 4 runs (170 atoms): 857 to 2,180 s each on 16 vCPUs (AMD EPYC, Intel Xeon).", "HSE06 single point without a core hole, in VASP, from a semilocal warm-up, 3 runs (170 atoms): 1,941 to 2,408 s each on 16 vCPUs (AMD EPYC, Intel Xeon).", "HSE06 single point with a core hole, in VASP, from a semilocal warm-up, 9 runs (170 atoms): 1,806 to 3,300 s each on 16 vCPUs (AMD EPYC, Intel Xeon).", "PBEsol single points without a core hole and with each, in VASP, from a semilocal warm-up, 4 runs (170 atoms): 539 to 1,547 s each on 16 vCPUs (AMD EPYC).", "PBEsol single point without a core hole, in VASP, from a semilocal warm-up (170 atoms): 371 s on 16 vCPUs (AMD EPYC)."]}